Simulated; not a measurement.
{"formula": "Na3Sn2ClF6", "space_group": "R-3c", "property": "the gap and the moments in a hybrid functional", "method": {"name": "a hybrid functional, starting from the crystal as relaxed in r²SCAN", "program": "dft", "settings": {"hybrid": "r2SCAN0"}, "run_in": "r²SCAN0", "as_run": ["The DFT code calculated the crystal as relaxed in r²SCAN, with no atom moved, in r²SCAN0, which has 25% exact exchange at every range, with the rest of exchange and correlation from r²SCAN."], "in_general": "Bands and any moments are made self-consistent in the hybrid from the ground state's magnetic order, with atoms held and without spin–orbit coupling. The less a crystal screens, the more exact exchange it needs. In our tests against 125 nonmagnetic solids' measured gaps, HSE06 was mostly nearer where PBE0 gave under 5 eV, which averaged 0.5 too wide. PBE0 was nearer above. Beyond 6.5 eV both fell short. The DFT code gives the levels and the moments, and our own scripts find the band edges among them."}, "notes": ["The DFT code calculated the crystal as relaxed in r²SCAN, with no atom moved, in r²SCAN0, which has 25% exact exchange at every range, with the rest of exchange and correlation from r²SCAN."], "structure": {"cell": {"a": 5.722, "c": 42.993}, "sites": [["Na", "6b", 0, 0, 0], ["Na", "12c", 0, 0, 0.1844], ["Sn", "12c", 0, 0, 0.1081], ["Cl", "6a", 0, 0, 0.25], ["F", "36f", 0.0434, 0.418, 0.3069]], "relaxed_in": "r²SCAN", "starting_structure": "a calculated one from the Materials Cloud three-dimensional crystals database, as copied in the data set Massive Atomic Diversity"}, "values": {"band_gap_by_r²SCAN0_in_eV": 5.2}, "notes_on_the_results": {"notes": ["Band gap (r²SCAN0): 5.20 eV, indirect, from the zone-boundary point k = (0, 0.5, 1) to a point near k = (0.32, 0.33, 1.12). The least direct gap is 5.44 eV, at a point near k = (0.27, 0.37, 0.93). r²SCAN's own gap is 3.66 eV, and its least direct gap is 3.88 eV. Here k is in the reciprocal axes of the conventional cell."]}, "run_times": {"this_calculation": ["r²SCAN0 single point with band energies (24 atoms, 16 k-points, bands at 4 k-points): 36 s on 16 vCPUs (AMD EPYC)."]}}